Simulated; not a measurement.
{"formula": "Y4AuZn3", "space_group": "P4/mmm", "property": "plasma frequency and Fermi velocity", "method": {"name": "r²SCAN", "program": "The DFT code and BoltzTraP2 26.3.1", "known_error": "In our tests on 28 metals, its plasma frequencies missed the measured ones by 13% in the median and were mostly too high, most of all in the magnets Fe and FeSn, at 1.7 and 2.6 times the measured."}, "notes": ["BoltzTraP2 interpolated the bands from 300 irreducible k-points. The sums over the Fermi surface are at 300 K, without spin–orbit coupling. The plasma frequency is Drude's, unscreened. All electrons are taken to have one mean free path λ, which isn't calculated. Correlations that make electrons heavier are left out."], "structure": {"cell": {"a": 3.574, "c": 14.227}, "sites": [["Y", "2g", 0, 0, 0.1254], ["Y", "2g", 0, 0, 0.3751], ["Au", "1c", 0.5, 0.5, 0], ["Zn", "1d", 0.5, 0.5, 0.5], ["Zn", "2h", 0.5, 0.5, 0.2534]], "relaxed_in": "r²SCAN", "starting_structure": "a calculated one from the Alexandria database"}, "values": {"plasma_frequency_eV": 3.69, "rms_fermi_velocity_1e5_m_per_s": 3.87, "resistivity_times_mean_free_path_1e-16_ohm_m2": 15.2, "lowest_plasma_frequency_eV": 3.13, "highest_plasma_frequency_eV": 3.93, "resistivity_times_mean_free_path_along_best_axis_1e-16_ohm_m2": 13.7, "resistivity_times_mean_free_path_along_worst_axis_1e-16_ohm_m2": 19.6}, "ground_state": {"method": "r²SCAN", "program": "dft", "energy_above_hull_meV_per_atom": 8, "magnetic_order": "none"}, "notes_on_the_results": {"notes": ["The plasma frequency is 3.93 eV in the ab plane and 3.13 along c, with a root mean square of 3.69. On their own k-mesh, these sums have 0.79 states per eV and atom at the Fermi level.", "The resistivity times λ is 13.7 × 10⁻¹⁶ Ω m² in the ab plane and 19.6 along c, with a harmonic mean of 15.2."]}, "run_times": {"this_property": ["r²SCAN single point with band energies, 2 runs (8 atoms, 256 k-points): 25 s (bands at 56 k-points) and 36 s (bands at 128 k-points) on 4 vCPUs (AMD EPYC).", "r²SCAN single point with band energies, 3 runs (8 atoms, 256 k-points): from 8 s (bands at 300 k-points) to 18 s (bands at 320 k-points) on 16 vCPUs (AMD EPYC), summing to 41 s.", "BoltzTraP2, band interpolation and Boltzmann transport, 3 runs (8 atoms, 8 bands): from 4 s (56 irreducible k-points) to 4 s (300 irreducible k-points) on 4 vCPUs (Intel Xeon), summing to 12 s.", "Together these used 16 vCPU-minutes."]}}